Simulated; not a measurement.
{"formula": "NbPd4Al5", "space_group": "P4/mmm", "property": "optical response and colour of a metal", "method": {"name": "r²SCAN", "program": "dft", "known_error": "In our tests on 21 metals, its reflectance near 633 nm missed the measured one by 4 percentage points in the median, but by 19 to 28 in copper, TiN and AuAl₂, and in an earlier test by 38 in VN."}, "notes": ["The spectrum is that of independent particles, without local fields or spin–orbit coupling. The free electrons' damping isn't calculated, but taken as 0.1 eV. The transitions between bands are smeared by 0.1 eV, and their lifetimes, which would smooth peaks and dips, are left out.", "A reflectance is a flat surface's at normal incidence, and the colour is that of its mirror reflection in daylight. They and ε are means over polarisations. The film is free-standing and has that mean ε, and the sunlight is AM1.5G. The sphere is far smaller than the wavelength, and a value for a range is a mean over photon energy. The dip is the lowest clear local minimum from 390 to 750 nm, and its place is only rough.", "The lowest plasmon is taken as the first energy at which ε₁ rises through zero with an ε₂ under 2, or under 5 if that zero is sharp. The strongest peak of energy loss can lie far higher. Over 8 eV ε₁ often grazes zero, so the plasmon can be many eV wide, and another zero could have counted. Its energy hasn't been tested against measurement."], "values": {"unscreened_plasma_energy_of_free_electrons_eV": 5.34, "least_unscreened_plasma_energy_over_polarisations_eV": 4.93, "polarisation_of_plasmon_and_onset": "across c", "lowest_plasmon_eV": 18.3, "interband_onset_eV": null, "reflectance_percent": {"450 nm": 42, "550 nm": 52, "633 nm": 63, "650 nm": 64}, "permittivity_at_633_nm": {"ε1": -8.0, "ε2": 13}, "dip_in_reflectance": {"wavelength_nm": 410, "reflectance_percent": 34}, "interband_ε2": {"0.5 eV": 78, "0.75 eV": 46, "1 eV": 28, "1.25 eV": 21, "1.5 eV": 18, "2 eV": 12, "3 eV": 7.9, "5 eV": 6.1}, "plasmonic_quality_−ε1/ε2_at_633_nm": 0.63, "colour_CIELAB": {"L*": 78, "a*": 6, "b*": 13, "C*": 14}, "sunlight_absorbed_by_an_opaque_piece_percent": 36, "daylight_through_a_10_nm_film_percent": 39, "width_of_hyperbolic_range_eV": 0.0, "absorption_of_a_small_sphere_in_water_um2_per_um3": {"400 to 700 nm": 24, "700 to 1350 nm": 4.9}, "mean_interband_ε2_from_800_to_2500_nm": 33}, "structure": {"cell": {"a": 2.998, "c": 16.336}, "sites": [["Nb", "1a", 0, 0, 0], ["Pd", "2g", 0, 0, 0.2119], ["Pd", "2g", 0, 0, 0.4043], ["Al", "1d", 0.5, 0.5, 0.5], ["Al", "2h", 0.5, 0.5, 0.1181], ["Al", "2h", 0.5, 0.5, 0.3081]], "relaxed_in": "r²SCAN", "starting_structure": "a calculated one from the Alexandria database"}, "ground_state": {"method": "r²SCAN", "program": "dft", "energy_above_hull_meV_per_atom": 55, "magnetic_order": "none"}, "notes_on_the_results": {"notes": ["The free electrons' plasma energy is 5.34 eV (5.5 across c and 4.9 along c). The plasmon is given for light polarised across c, where the crystal conducts best. That polarisation's ε₁ first rises through zero at 2.83 eV, but with an ε₂ of 7.6 that is too damped to count as a plasmon. The lowest zero that is sharp, or has little loss, is the plasmon at 18.30 eV.", "Up to 8 eV, the mean ε₂ of the transitions between bands has a local peak of 12 at 3.3 eV. For light polarised across c, the ε₂ of the transitions between bands is already over 1 at 0.3 eV, the lowest energy that is looked at, so no onset is given. A clear window, in which it stays under 1 just above the plasmon, is looked for only where the plasmon lies under 5 eV.", "Between 0.5 and 5 eV, a small sphere of it in water absorbs with its most prominent peak at 2.76 eV, where its cross-section for each volume is 32 μm² per μm³ and ε is −0.84 + 7.7i. By 5 eV that cross-section has risen further, to 67. The sphere's plasmon needs ε₁ near −3.5 and a small ε₂.", "From 5.09 eV to 5.62 eV, ε₁ is negative for one polarisation and positive for another, and that is the widest of several such stretches. But to count as hyperbolic it has to be larger in size than ε₂ in both, and no such range is 0.05 eV wide. Within that stretch it comes nearest at 5.48 eV, where ε is 1.1 + 6.3i across c and −0.64 + 6.0i along c."]}, "run_times": {"this_property": ["r²SCAN single point with independent-particle optics (10 atoms, 400 k-points, 123 bands, k·p interpolation between the k-points): 1.8 min on 4 vCPUs (AMD EPYC)."]}}